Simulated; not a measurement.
{"material": "amorphous Bi₃₅Al₁₉Te₄₆ oxide", "family": "optical oxide films and glasses", "design": {"base": "Te", "second": "Al", "second_percent": 19, "third": "Bi", "third_percent": 35, "fourth": null, "fourth_percent": 0}, "nominal_atomic_percent": {"Al": 6.96, "Bi": 12.82, "O": 63.37, "Te": 16.85}, "method": "The learned potential PET-MAD-S 1.6 cooled 6 melts of about 101 atoms (starting temperature 3200 to 3900 K) at 71 to 85 K/ps, with its pressure corrected to DFT's, to 45% of their starting temperature, and then to 300 K in a few ps. r²SCAN+rVV10 then relaxed each glass's atoms and volume at 0 K. Springs kept the hot anions from pairing. So fast a quench leaves more disorder than a real glass has, and the composition may really crystallise or unmix. VASP then calculated the cells in r²SCAN+rVV10 at one k-point, without spin. A cell counts as relaxed if no force is over 0.15 eV/Å. A learned potential proposes how the ions follow a strain or a field, and directions in which it slides are pinned. That can leave one cell's modulus a fifth too high. The moduli are Voigt's averages, an upper bound. Neighbours are counted within 1.32 times the cation's usual distance to its three nearest anions, and their means are over the cations. The mean bond length averages each kind of bond's median. The formation energy is from the elements' crystals and molecules, whose runs had their own cutoff and k-meshes, with no correction. The electrons' responses are plain r²SCAN's. ε∞ and the Born charges are from our DFT code, by perturbation theory on a 3×3×3 mesh, and the ions' part of κ from its r²SCAN+rVV10 forces at one k-point. For the charges and the ions' part, our DFT code first relaxed each cell's atoms and volume again, in r²SCAN+rVV10. ε∞, the other values and any relaxed structure shown are of the cells as VASP had relaxed them. The spectrum is VASP's, of independent electrons on a 2×2×2 mesh, with the empty bands raised by HSE06's shift. Tauc's line is fitted where α is 30,000 to 200,000 per cm, and no gap is given where it ends well below the cells' lowest transitions. The index is at 633 nm, from our DFT code's ε∞, with that spectrum's dispersion.", "check_against_measurements": {"summary": "Against measurements on dense films and bulk glasses of oxides and oxynitrides, this method's mean error, and its root-mean-square error in a change, were: density 1% low and 5% (45 cases); Young's modulus 18% low and 21% (29 cases); index 1% high and 3% (34 cases); dielectric constant κ 3% low and 37% (76 cases); Tauc gap 13% low and 23% (31 cases, and 1 with no value). Over amorphous materials of all sorts, they were 1% high and 2% for 50 bond lengths, and 1% high and 13% for 53 coordination numbers. No formation energy or thermal conductivity was compared. Those cases had ε∞, the Born charges and the forces from VASP, so the index and κ with our DFT code's haven't been compared with measurements.", "properties": {"density": {"bar": "met", "least_change_taken_as_resolved": "12%"}, "Young's modulus": {"bar": "missed, with an error in a change of 21% (23% among films), against a bar of 11% and 64% for predicting no change", "least_change_taken_as_resolved": "26%"}, "refractive index": {"bar": "missed, with an error in a change of 4.1% among films, against a bar of 3.5% and 19% for predicting no change", "least_change_taken_as_resolved": "7%"}, "dielectric constant κ": {"bar": "missed, with an error in a change of 37% (45% among films), against a bar of 15% and 90% for predicting no change", "least_change_taken_as_resolved": "57%"}, "Tauc gap": {"bar": "missed, with an error in a change of 23%, against a bar of 9% and 39% for predicting no change", "least_change_taken_as_resolved": "26%"}, "mean bond length": {"bar": "missed, with an error in a change of 2.7% among films, against a bar of 2% and 22% for predicting no change", "least_change_taken_as_resolved": "4%"}, "mean coordination number": {"bar": "missed, with an error in a change of 13% (15% among films), against a bar of 10% and 69% for predicting no change", "least_change_taken_as_resolved": "17%"}}}, "density_g_per_cm3": {"mean": 6.279, "standard_error": 0.057, "cells": 6}, "youngs_modulus_gpa": {"mean": 47.437, "standard_error": 1.127, "cells": 6}, "refractive_index": {"mean": 2.172, "standard_error": 0.021, "cells": 4}, "static_dielectric_constant": {"mean": 20.32, "standard_error": 1.807, "cells": 4}, "tauc_gap_ev": {"mean": 3.56, "standard_error": 0.061, "cells": 4}, "mean_coordination": {"mean": 4.514, "standard_error": 0.052, "cells": 6}, "mean_bond_length_angstrom": {"mean": 2.073, "standard_error": 0.006, "cells": 6}, "formation_energy_ev_per_atom": {"mean": -1.552, "standard_error": 0.005, "cells": 6}, "reuss_lower_bound_on_youngs_modulus_gpa": 43.139, "neighbours": {"Al": {"O": {"number": 4.524, "median_distance_angstrom": 1.803}}, "Bi": {"O": {"number": 5.551, "median_distance_angstrom": 2.331}}, "O": {"Al": {"number": 0.495, "median_distance_angstrom": 1.803}, "Bi": {"number": 1.128, "median_distance_angstrom": 2.331}, "Te": {"number": 0.987, "median_distance_angstrom": 1.914}}, "Te": {"O": {"number": 3.716, "median_distance_angstrom": 1.914}}}, "spectrum": {"note": "Near and below the gap it includes the defect states that so fast a quench leaves.", "photon_energy_ev": [2.6, 3.1, 3.6, 4.1, 4.6, 5.1, 5.6, 6.1, 6.6], "epsilon_2": [0.0, 0.082, 0.063, 0.543, 1.78, 3.28, 4.605, 5.526, 5.84]}, "notes_on_the_results": {"remarks": ["HSE06's highest filled and lowest empty levels at Γ, which may be a defect's, lie 3.83, 3.70, 3.05, 3.77 eV apart in the cells. It puts the six levels on each side of the gap 0.79 eV further apart, on average, than r²SCAN does.", "Tauc's line is fitted to the cells' mean r²SCAN spectrum of independent electrons, raised by that much, where α is 30,000 to 200,000 cm⁻¹. α first reaches 10,000 cm⁻¹ at 3.80 eV and 100,000 cm⁻¹ at 4.35 eV.", "The cells' own indices are 2.176, 2.156, 2.228, 2.127, and those cells' mean density is 6.331 g/cm³."]}, "run_times": ["melt and quench on the learned potential PET-MAD-S 1.6, 6 runs (101 atoms): 7,364 to 9,084 s each on 4 vCPUs (AMD EPYC).", "r²SCAN response to a field in our DFT code, 8 runs (101 atoms): 31 to 40 s each on one H100.", "r²SCAN+rVV10 relaxation in our DFT code, 4 runs (101 atoms): 95 to 200 s each on 8 vCPUs (AMD EPYC, Intel Xeon).", "r²SCAN+rVV10 force constants in our DFT code, along moves proposed by the learned potential PET-MAD-S 1.6, 4 runs (101 atoms): 185 to 434 s each on 8 vCPUs (AMD EPYC, Intel Xeon)."]}